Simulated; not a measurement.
{"title": "On bare hexagonal La₂O₃(0001), SF₄ hands one F to one La atom, while the rest of it bonds to an O atom", "sort": "barrier of a ligand's transfer to an oxide", "process": "A model of a step in thermal atomic layer etching. Materials and reagents are varied systematically, so this pair needn't be a known or workable etch.", "equation": "O* + SF₄ → O–SF₃* + F*", "notation": "A star marks what is bound to the surface. Each gas is the one written molecule, though some would condense or form dimers, as those of Al and Ga do strongly.", "surface": "bare hexagonal La₂O₃(0001). The reacting atom is one of the top La atoms, chosen for its low coordination. It starts with 6 O as neighbours. Only paths that hand the ligand to that atom were searched.", "series": [{"series": "On oxides, SF₄ hands one F to a metal atom, while the rest of it bonds to an O atom", "what_changes": "the surface", "here": "bare hexagonal La₂O₃(0001)"}, {"series": "On bare hexagonal La₂O₃(0001), a reagent hands one F to one La atom, while the rest of it bonds to an O atom", "what_changes": "the reagent", "here": "SF₄"}, {"series": "On bare hexagonal La₂O₃(0001), MF₄ hands one F to one La atom, while the rest of it bonds to an O atom", "what_changes": "the central atom M", "here": "S"}], "method": {"slab": "The slab was cut from the bulk crystal, with 2 layers of five planes, of which the lowest is held. Its back is bare and relaxed. For this record DFT relaxed all but the 45 held atoms of the slab's 90 (La₃₆O₅₄), in a periodic cell of 11.79 by 11.79 Å at 120° (1.20 nm²) that is 27.5 Å high.", "dft": "Plane-wave PAW DFT, with a cutoff of 570 eV (around which the plane waves fade out), a 2×2 mesh of k-points shifted from Γ by 0.5 and 0.5 of a step, Gaussian smearing of 0.02 eV and a dipole correction. Each gas is one molecule in a box, at the same cutoff. Structures were converged on r²SCAN+rVV10's own forces, to 0.03 eV/Å unless a doubt says otherwise, by our optimiser, in which a learned potential only chooses the next point. Each energy is then a single point with a search for lower electronic states, magnetic ones included. The values in HSE06-D3(BJ), rev-vdW-DF2, RPBE and ωB97M-V are such single points on r²SCAN+rVV10's structures, and not those methods' own minima or saddles. RPBE has no dispersion term, so can put a state that dispersion binds, as it does a large adsorbed molecule, far too high.", "search": "Paths were searched with the potential PET-MAD (PET-MAD-S 1.6, learned from r²SCAN without spin), with D3(BJ) added. From 32 choices of reacting atoms it relaxed 160 poses with the bonds half made, tried to climb from 32 of them to saddles, and drove the bonds from 20 other starts, and found 19 paths, repeats included. The choices were of these sorts: S goes to a bridging O of the same La atom; S goes to a bridging O that isn't bonded to that La atom. One of the lowest paths was then tried in DFT. Each saddle has a negative curvature in DFT, and was followed down on both sides. A lower path, or another reaction altogether, may exist. The chosen path began with the reagent's centre already on the anion, so DFT also sought the way there, by drawing that bond apart.", "zero_point_terms": "They are harmonic, from the vibrations of 14 atoms at and around the reacting bonds, with all the others held.", "warnings": "The optimiser's points go through the program's interface for dynamics, which can warn of a trajectory's energy whenever the search jumps to an unrelated structure. A real change of electronic state at a given structure shows against its single point, and is then listed as a doubt."}, "known_errors": ["This sort of step hasn't been checked against measurements on surfaces.", "A search with twice the effort and another seed led DFT to a highest saddle or a product over 0.1 eV lower in 8 of 28 repeated cases (by up to 1.19 eV), and to another sort of outcome in 3. On bare oxides alone, it found a lower one in 4 of 7. A finer k-mesh changed 14 cases' energies by 0.003 eV on average (0.4% of their mean size), and by at most 0.01.", "Molecules and crystals passed our check of the changes between like cases, against measured or tabulated enthalpies, which include the vibrations that these energies lack. r²SCAN+rVV10's mean errors, with their shares of the enthalpies' mean size, were 0.17 eV (5%) for 19 sublimations of halides, 0.10 eV (9%) for 13 gaseous dimers and adducts, 0.31 eV (33%) for 9 gas reactions that each exchange two to four F for Cl (half of it from InF₃ alone) and 0.33 eV (35%) for 4 reactions that form gaseous acetylacetonates. In the first two groups its values mostly lie above the enthalpies. On r²SCAN+rVV10's structures the four shares were 4, 8, 50 and 52% in HSE06-D3(BJ); 11, 10, 39 and 46% in rev-vdW-DF2; 43, 42, 41 and 53% in RPBE; 4, 5, 35 and 24% in ωB97M-V.", "Energies are electronic ones, extrapolated to no smearing, with no zero-point, thermal or entropy terms and no spin–orbit coupling. They hold for this slab and coverage, and the slab's size wasn't varied for this case.", "Products in which the halogen has also taken the site of one of the surface's O weren't sought, so the series leave out the few that turned up. "], "reacting_bonds": {"site_and_mechanism": "S goes to a bridging O of the same La atom", "bonds_to_form": ["F93–La78", "S91–O90"], "bonds_to_break": ["S91–F93"], "bonds_free_to_break_or_stay": ["O90–La78"]}, "outcome": "One saddle was found on the path.", "values": [{"quantity": "barrier", "definition": "The energy of the saddle less that of the path's start.", "eV": {"r²SCAN+rVV10": 0.01, "HSE06-D3(BJ)": 0.0, "rev-vdW-DF2": 0.01, "RPBE": 0.01, "ωB97M-V": 0.01}, "agreement": "The slab's 4 methods with dispersion span 0.01 eV.", "zero_point_term_to_add_eV": {"r²SCAN+rVV10": 0.0}}, {"quantity": "saddle's energy from the gas", "definition": "The energy of the saddle less that of the reactants apart. It's negative where the saddle lies below the gas's level.", "eV": {"r²SCAN+rVV10": -1.48, "HSE06-D3(BJ)": -1.44, "rev-vdW-DF2": -1.28, "RPBE": -0.38, "ωB97M-V": -1.28}, "agreement": "The slab's 4 methods with dispersion agree on the sign, and span 0.20 eV, or 14% of r²SCAN+rVV10's value. RPBE, without dispersion, has the same sign as r²SCAN+rVV10.", "zero_point_term_to_add_eV": {"r²SCAN+rVV10": 0.0}}, {"quantity": "reverse barrier", "definition": "The energy of the saddle less that of the path's end.", "eV": {"r²SCAN+rVV10": 0.4, "HSE06-D3(BJ)": 0.45, "rev-vdW-DF2": 0.33, "RPBE": 0.45, "ωB97M-V": 0.55}, "agreement": "The slab's 4 methods with dispersion span 0.22 eV, or 55% of r²SCAN+rVV10's value.", "zero_point_term_to_add_eV": {"r²SCAN+rVV10": -0.02}}, {"quantity": "adsorption energy", "definition": "The energy of the path's start less that of the reactants apart. It's negative where the gas binds. That state is a chemically bound adduct, with S91–O90 formed. Only places near the reacting sites were searched.", "eV": {"r²SCAN+rVV10": -1.49, "HSE06-D3(BJ)": -1.45, "rev-vdW-DF2": -1.29, "RPBE": -0.39, "ωB97M-V": -1.28}, "agreement": "The slab's 4 methods with dispersion agree on the sign, and span 0.21 eV, or 14% of r²SCAN+rVV10's value. RPBE, without dispersion, has the same sign as r²SCAN+rVV10.", "zero_point_term_to_add_eV": {"r²SCAN+rVV10": 0.01}}, {"quantity": "reaction energy", "definition": "The energy of the path's end less that of the reactants apart. It's negative where the step releases energy. The product is the minimum in which this path ends, and may not be the lowest.", "eV": {"r²SCAN+rVV10": -1.88, "HSE06-D3(BJ)": -1.89, "rev-vdW-DF2": -1.61, "RPBE": -0.84, "ωB97M-V": -1.82}, "agreement": "The slab's 4 methods with dispersion agree on the sign, and span 0.28 eV, or 15% of r²SCAN+rVV10's value. RPBE, without dispersion, has the same sign as r²SCAN+rVV10.", "zero_point_term_to_add_eV": {"r²SCAN+rVV10": 0.02}}, {"quantity": "reaction energy to the lowest product found", "definition": "The same equation's energy, to the lowest product of a separate search over sites and conformers, which a learned potential proposed and DFT relaxed. No path to that product was calculated. This case's series take this value. Its route or site: S goes to a bridging O of the same La atom. In it La78 is bonded to O87, O90, F94, O70, O69, O86 and O72; O86 is bonded to S91, La77, La74 and La78; S91 is bonded to O86, F95, F93, F92, La74 and La77; F94 is bonded to La78, La79 and La76.", "eV": {"r²SCAN+rVV10": -2.95, "HSE06-D3(BJ)": -3.02, "rev-vdW-DF2": -2.61, "RPBE": -1.81, "ωB97M-V": -2.82}, "agreement": "The slab's 4 methods with dispersion agree on the sign, and span 0.41 eV, or 14% of r²SCAN+rVV10's value. RPBE, without dispersion, has the same sign as r²SCAN+rVV10."}], "rate_constants": {"about": "log₁₀ of rates in s⁻¹ over one saddle at one site, by harmonic transition-state theory. Each takes its method's energies, and r²SCAN+rVV10's quantum vibrations of the atoms that the zero-point terms cover, with those under 50 cm⁻¹ raised to that. The spread is that of the methods with dispersion. It isn't the whole error, since tunnelling, other paths, anharmonic motion and the other atoms' entropy are left out. None is given where a barrier is too low for the theory, or from a molecule that the method binds by under 3kT. They haven't been checked against measurements, and aren't rates of growth or etching.", "tables": [{"of": "Backwards from the path's end over the saddle.", "rates": [{"celsius": 150, "log10_per_second": {"r²SCAN+rVV10": 7.6, "HSE06-D3(BJ)": 7.0, "rev-vdW-DF2": 8.5, "RPBE": 7.0, "ωB97M-V": 5.9}, "spread_in_decades": 2.6}, {"celsius": 250, "log10_per_second": {"r²SCAN+rVV10": 8.5, "HSE06-D3(BJ)": 8.0, "rev-vdW-DF2": 9.2, "RPBE": 8.0, "ωB97M-V": 7.1}, "spread_in_decades": 2.1}, {"celsius": 350, "log10_per_second": {"r²SCAN+rVV10": 9.1, "HSE06-D3(BJ)": 8.7, "rev-vdW-DF2": 9.7, "RPBE": 8.7, "ωB97M-V": 8.0}, "spread_in_decades": 1.7}]}]}, "notes": ["In the potential, 19 of the 19 paths that were found reached the product with no saddle.", "The bond S91–O90 is already made at the path's start, so the reagent is chemically bound there. Any barrier on the way into that adduct is unknown."], "states": {"about": "All of these are r²SCAN+rVV10's, unless a key names another method. An atom's number is its place in the cell, and a bonded neighbour is any atom within about 1.3 times the sum of the covalent radii, which at a saddle can be a mere contact. Energies count from the surface before the step, with any arriving gas far away. An imaginary wavenumber is from DFT's curvature along a direction that the optimiser's model gave, so its size is a lower limit. A slab's gap and edges are those of the whole thin slab at its k-points, surface states and underside included, so they aren't the material's own. Those points omit Γ, so they can overstate even the slab's gap, and serve only to compare states. Where a molecule has no bound empty level, its LUMO is a state of its box. The dipole is the whole cell's, and is positive where its positive end is on top.", "in_order": [{"state": "the surface before the step", "is": "a minimum", "lengths_Å": {"O90–La78": 2.35}, "bonded_neighbours_Å": {"La78": "O87 2.35, O90 2.35, O86 2.35, O69 2.72, O70 2.72, O72 2.72", "O90": "La79 2.35, La78 2.35, La81 2.35"}, "bader_charges_e": {"La78": 2.09, "O90": -1.38}, "gap_eV": {"r²SCAN+rVV10": 4.45, "HSE06-D3(BJ)": 5.39}, "band_edges_from_the_vacuum_eV": {"r²SCAN+rVV10": {"highest_filled": -5.74, "lowest_empty": -1.29}, "HSE06-D3(BJ)": {"highest_filled": -6.37, "lowest_empty": -0.98}}, "dipole_e_Å": 0.01}, {"state": "the arriving gas", "is": "a molecule of SF₄", "lengths_Å": {"S91–F93": 1.66}, "bonded_neighbours_Å": {"S91": "F94 1.56, F95 1.56, F93 1.66, F92 1.66", "F93": "S91 1.66"}, "bader_charges_e": {"S91": 2.69, "F93": -0.66}, "homo_lumo_gap_eV": {"r²SCAN+rVV10": 5.68, "HSE06-D3(BJ)": 7.03}}, {"state": "the path's start", "is": "a minimum", "energy_eV": -1.49, "lengths_Å": {"F93–La78": 2.66, "S91–O90": 1.7, "S91–F93": 1.79, "O90–La78": 2.48}, "bonded_neighbours_Å": {"La78": "O87 2.30, O86 2.31, O90 2.48, O69 2.60, O70 2.71, O72 2.78, F93 2.66, S91 3.37", "O90": "S91 1.70, La78 2.48, La81 2.49, La79 2.55", "S91": "F95 1.68, F94 1.69, F93 1.79, F92 1.82, O90 1.70, La81 3.35, La78 3.37", "F93": "S91 1.79, La78 2.66"}, "bader_charges_e": {"La78": 2.12, "O90": -1.27, "S91": 2.24, "F93": -0.65, "sum over the atoms from the gas": -0.37}, "gap_eV": {"r²SCAN+rVV10": 4.31, "HSE06-D3(BJ)": 5.43}, "dipole_e_Å": -0.8, "other_bonds_since_the_reactants": "La78–S91, La79–F95, La81–S91 and La81–F92 formed"}, {"state": "the saddle", "is": "a saddle", "energy_eV": -1.48, "lengths_Å": {"F93–La78": 2.53, "S91–O90": 1.68, "S91–F93": 1.93, "O90–La78": 2.52}, "angles_deg": {"S91–F93–La78": 95, "O90–La78–F93": 58, "F93–S91–O90": 85, "La78–O90–S91": 102}, "imaginary_wavenumber_per_cm": 49, "bonded_neighbours_Å": {"La78": "O87 2.30, O86 2.32, O90 2.52, O69 2.67, O70 2.73, O72 2.75, F93 2.53, S91 3.31", "O90": "S91 1.68, La81 2.45, La78 2.52, La79 2.55", "S91": "F95 1.67, F94 1.69, F92 1.73, F93 1.93, O90 1.68, La78 3.31, La81 3.43", "F93": "S91 1.93, La78 2.53"}, "bader_charges_e": {"La78": 2.12, "O90": -1.29, "S91": 2.28, "F93": -0.68, "sum over the atoms from the gas": -0.36}, "gap_eV": {"r²SCAN+rVV10": 4.28, "HSE06-D3(BJ)": 5.38}, "dipole_e_Å": -0.78, "other_bonds_since_the_reactants": "La79–F95, La81–S91 and La81–F92 formed"}, {"state": "the path's end", "is": "a minimum", "energy_eV": -1.88, "lengths_Å": {"F93–La78": 2.48, "S91–O90": 1.59, "S91–F93": 2.83, "O90–La78": 2.67}, "bonded_neighbours_Å": {"La78": "O86 2.33, O87 2.34, O72 2.51, O90 2.67, O70 2.81, O69 2.82, F93 2.48", "O90": "S91 1.59, La81 2.49, La78 2.67, La79 2.71", "S91": "O90 1.59, F92 1.62, F95 1.63, F94 1.72", "F93": "La78 2.48, La76 2.50, La79 2.90"}, "bader_charges_e": {"La78": 2.13, "O90": -1.37, "S91": 2.53, "F93": -0.82, "sum over the atoms from the gas": -0.29}, "gap_eV": {"r²SCAN+rVV10": 3.38, "HSE06-D3(BJ)": 4.5}, "dipole_e_Å": -0.55, "other_bonds_since_the_reactants": "La60–O87, La76–F93, La79–F93, La79–F95 and La81–F92 formed"}]}, "structures": {"about": "Positions in Å of the reacting groups and the atoms that hold them, with the vacuum along +z. The minima and saddles are r²SCAN+rVV10's. The slab is periodic in its plane, so two bonded atoms may be printed a cell apart.", "the path's start": "O69 0.01 6.78 14.18; O70 2.05 10.16 14.20; O72 3.92 6.83 14.17; La76 -0.03 11.37 15.68; La78 1.83 7.89 15.67; La79 3.93 11.41 15.68; La81 6.02 7.90 15.67; O86 1.94 5.66 16.25; O87 -0.09 9.08 16.13; O90 3.91 8.98 16.45; S91 3.93 8.80 18.14; F92 5.75 8.96 18.03; F93 2.15 8.93 18.09; F94 3.96 9.03 19.81; F95 3.93 10.48 18.16", "the saddle": "O69 0.01 6.70 14.15; O70 2.14 10.20 14.21; O72 3.92 6.85 14.19; La76 -0.01 11.40 15.69; La78 1.86 7.91 15.66; La79 3.92 11.41 15.68; La81 6.03 7.88 15.66; O86 1.95 5.68 16.27; O87 -0.11 9.09 15.89; O90 3.99 8.99 16.47; S91 3.85 8.83 18.14; F92 5.57 8.76 18.23; F93 1.97 9.20 17.84; F94 3.76 9.05 19.81; F95 3.98 10.50 18.17", "the path's end": "O69 0.05 6.52 14.12; O70 2.30 10.31 14.22; O72 3.84 7.05 14.31; La76 0.12 11.37 15.80; La78 1.93 7.94 15.68; La79 3.87 11.41 15.78; La81 6.01 7.89 15.59; O86 1.97 5.72 16.37; O87 -0.11 9.05 15.38; O90 4.12 8.93 16.84; S91 4.01 8.96 18.43; F92 5.53 8.39 18.54; F93 1.72 9.96 17.09; F94 4.16 9.17 20.13; F95 4.32 10.57 18.40"}, "doubts": ["Some of these results are doubtful; see the notes after them."], "notes_on_the_results": {"doubts": ["The scan of the way into the adduct rose to about the highest given state's energy or above, and the way in from beyond its end wasn't calculated. So a higher saddle further out isn't ruled out."]}, "run_times": ["search for a molecule's low forms with the learned potential OrbMol-v2 (5 atoms): 15 s on 8 vCPUs (AMD EPYC).", "search for the step's paths with the learned potential PET-MAD and D3(BJ) (95 atoms): 3,166 s on 16 vCPUs (AMD EPYC).", "r²SCAN+rVV10 relaxation, with the learned potential PET-MAD choosing the steps, 5 runs (90 to 95 atoms): 75 to 310 s each on 16 vCPUs (AMD EPYC, Intel Xeon).", "r²SCAN+rVV10 single point, with a search for lower electronic states, 8 runs (90 to 95 atoms): 154 to 575 s each on 16 vCPUs (AMD EPYC, Intel Xeon, Intel Xeon 6975P-C).", "r²SCAN+rVV10 relaxation of a molecule in the DFT code, with the learned potential PET-MAD choosing the steps (5 atoms): 18 s on 8 vCPUs (AMD EPYC).", "r²SCAN+rVV10 single point of a molecule in the DFT code, with a search for lower electronic states (5 atoms): 20 s on 8 vCPUs (AMD EPYC).", "r²SCAN+rVV10 search for saddles and their ends in the DFT code, with the learned potential PET-MAD choosing the steps, 2 runs (95 atoms): 1,382 to 3,636 s each on 16 vCPUs (AMD EPYC, Intel Xeon).", "search for the lowest product with the learned potential PET-MAD and D3(BJ) (95 atoms): 641 s on 16 vCPUs (AMD EPYC).", "rev-vdW-DF2 single point, with a search for lower electronic states, 2 runs (90 to 95 atoms): 280 to 461 s each on 16 vCPUs (Intel Xeon).", "RPBE single point, with a search for lower electronic states, 2 runs (90 to 95 atoms): 148 to 177 s each on 16 vCPUs (AMD EPYC, Intel Xeon).", "HSE06-D3(BJ) single point, with a search for lower electronic states, 2 runs (90 to 95 atoms): 26 to 27 s each on one H100.", "ωB97M-V single point, with a search for lower electronic states, 2 runs (90 to 95 atoms): 86 to 89 s each on one H100.", "rev-vdW-DF2 single point of a molecule in the DFT code, with a search for lower electronic states (5 atoms): 12 s on 8 vCPUs (AMD EPYC).", "RPBE single point of a molecule in the DFT code, with a search for lower electronic states (5 atoms): 6 s on 8 vCPUs (AMD EPYC).", "HSE06-D3(BJ) single point of a molecule in the DFT code, with a search for lower electronic states (5 atoms): 25 s on 8 vCPUs (AMD EPYC).", "ωB97M-V single point of a molecule in the DFT code, with a search for lower electronic states (5 atoms): 76 s on 8 vCPUs (AMD EPYC).", "rev-vdW-DF2 single points on 3 structures in the DFT code, with a search for lower electronic states (95 atoms): 549 s on 16 vCPUs (Intel Xeon).", "RPBE single points on 3 structures in the DFT code, with a search for lower electronic states (95 atoms): 575 s on 16 vCPUs (Intel Xeon 6975P-C).", "HSE06-D3(BJ) single points on 3 structures in the DFT code, with a search for lower electronic states (95 atoms): 86 s on one H100.", "ωB97M-V single points on 3 structures in the DFT code, with a search for lower electronic states (95 atoms): 254 s on one H100.", "r²SCAN+rVV10 force constants by finite differences in the DFT code, 4 runs (90 to 95 atoms): 1,698 to 3,350 s each on 16 vCPUs (AMD EPYC, Intel Xeon).", "r²SCAN+rVV10 force constants by finite differences in the DFT code (5 atoms): 120 s on 8 vCPUs (AMD EPYC)."]}